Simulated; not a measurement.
{"formula": "ScInVCl6", "space_group": "P-31c", "property": "magnetic ordering temperature, exchange couplings and magnons", "method": {"name": "r²SCAN+U+rVV10 (U = 1 eV on V) fit to collinear orders' energies, with a classical Monte Carlo", "program": "The DFT code and UppASD 6.0.2", "known_error": "On oxides and fluorides with a U it was mostly too low, and came within a quarter of the measured ordering temperature for 7 of 9 in our first test but only 1 of 11 in a second, where it gave 0.1 to 2 times the measured one, and it was far too high for a ferromagnetic iodide."}, "notes": ["These values belong to the calculated collinear order, which may well not be the real one, and another order would have others.", "The couplings are from the energies of collinear orders, with the relaxed crystal held. 9 runs were made, in cells of up to 36 atoms. The k-meshes have 12 to 32 points.", "The Curie–Weiss temperature is much rougher than an ordering temperature, and can have the wrong sign where couplings compete.", "With the same couplings, quantum spins S would have mean-field and Curie–Weiss temperatures (S + 1)/S times as large as these classical ones.", "With a U the couplings and magnons may still be too strong. Classical spins order too low, which can hide that in the temperature.", "The remaining notes are on the crystal's structure and ground state.", "In our tests on five chlorides and bromides, the gap in r²SCAN with a U was up to 1.5 eV too narrow.", "r²SCAN+U+rVV10 can choose the wrong magnetic order, or give one to a crystal that really has none."], "caution": "Some of these results are doubtful; see the notes after them.", "values": {"neel_temperature_K": null}, "structure": {"cell": {"a": 6.419, "c": 13.891}, "sites": [["Sc", "2c", "1/3", "2/3", 0.25], ["In", "2b", 0, 0, 0], ["V", "2d", "2/3", "1/3", 0.25], ["Cl", "12i", 0.0001, 0.3663, 0.6472]], "relaxed_in": "r²SCAN+U+rVV10 (U = 1 eV on V)", "starting_structure": "a calculated one from the Alexandria database"}, "ground_state": {"method": "r²SCAN+U+rVV10", "program": "dft", "energy_above_hull_meV_per_atom": 21, "magnetic_order": "antiferromagnetic", "kind_of_order_is_decided_in_this_method": false}, "notes_on_the_results": {"notes": ["The fit is too poor for any of the figures below to be given as a value. Such a misfit comes from couplings of more than two spins, from orbitals that are filled differently in different orders, or from longer couplings than could be fitted.", "They are fitted to E = −Σ J e·e over pairs of unit vectors, so a positive J favours parallel spins. There are 2 couplings, out to 7.9 Å, which take in those of longer bonds. Of the couplings, 1 is too small to tell from none, and taken as none. The fit misses the energies by 0.11 meV per spin, where those energies span 0.39 meV per spin. The spins are V 3.0 μB, by the orders' net moments.", "The chief couplings in meV, each with the first atom's number of such neighbours and how their spins lie: V–V −0.06 (6 at 7.87 Å, opposed).", "All of one atom's couplings add up to: V +0.34 meV. In such a sum each counts as positive where it favours this order. In the model, parallel spins lie 0.35 meV per spin above this order, with the structure held.", "In the model this order is stable against every small turn, so no spiral, canting or other order lies lower.", "In a classical Monte Carlo (UppASD) it orders at 0.97 K, against 1.3 K in mean field. The Curie–Weiss temperature is −1.3 K for these classical spins.", "Magnons, by UppASD's linear spin-wave theory without anisotropy: their band is 0.23 meV wide, and long waves travel at 0.24 km/s in the fastest direction and 0.09 in the slowest.", "The remaining notes are on the crystal's structure and ground state.", "The magnetic order is undecided, since the lowest states are too close to rank with confidence.", "The gap depends on the order: in r²SCAN+U+rVV10 and on the same k-points, another state, with a net moment of 3.0 μB per formula unit, has a gap that is 0.15 eV narrower."]}, "run_times": {"this_property": ["r²SCAN+U+rVV10 single point, 2 runs (18 atoms, 32 k-points, spin-polarised): 42 to 48 s each on 4 vCPUs (Intel Xeon).", "r²SCAN+U+rVV10 single point, 7 runs (36 atoms, spin-polarised): from 9 s to 20 s (both of those: 12 k-points) on 16 vCPUs, summing to 1.9 min.", "UppASD, classical Heisenberg Monte Carlo temperature scan with the model's ground state and spin waves (2 spins and 6 couplings per cell, supercells of some thousands of spins): 17 s on 16 vCPUs (AMD EPYC).", "Together these used 41 vCPU-minutes."]}}